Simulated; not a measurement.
{"formula": "C16H14F3N3O3", "space_group": "P-1", "property": "Bader charges", "method": {"name": "r²SCAN+rVV10, with Bader's analysis of the density", "program": "our DFT code", "known_error": "In our tests on over 100 crystals, our DFT code's and VASP's mean charges of an element differed by 0.01 e in the median, and by about 0.3 e at most, in perchlorates, where our DFT code's match a calculation with all the electrons."}, "notes": ["Sites are numbered by element in the order of the structure's list, and are given only where an element's atoms differ by 0.05 e or more.", "A Bader charge is not an oxidation state: in a salt it's usually smaller, and in an alloy it also counts how the atoms share the space.", "Our own script averages the atoms' charges, and gives any maximum of the density on a bond between two like atoms of a non-metal or metalloid to those atoms.", "The remaining notes are on the crystal's structure and ground state.", "In a crystal of molecules, the gap in r²SCAN+rVV10 was typically 35 to 45% narrower than by G₀W₀ in our tests."], "values": {"mean_charges_e": {"C": 0.5, "H": 0.11, "O": -1.21, "N": -1.28, "F": -0.68}, "charges_of_unlike_sites_e": {"C1": 0.98, "C2": 0.3, "C3": 0.0, "C4": 0.65, "C5": 0.3, "C6": 1.37, "C7": 0.0, "C8": 0.33, "C9": 1.93, "C10": 1.83, "C11": -0.01, "C12": 0.01, "C13": 0.0, "C14": -0.04, "C15": -0.03, "C16": 0.33, "H1": 0.07, "H2": 0.07, "H3": 0.11, "H4": 0.63, "H5": 0.06, "H6": 0.06, "H7": 0.05, "H8": 0.1, "H9": 0.06, "H10": 0.05, "H11": 0.06, "H12": 0.08, "H13": 0.09, "H14": 0.08, "O1": -1.16, "O2": -1.23, "O3": -1.23}, "mean_basin_volumes_Å3": {"C": 7.8, "H": 5.5, "O": 16.4, "N": 11.3, "F": 14.8}}, "structure": {"cell": {"a": 7.174, "b": 8.481, "c": 11.261, "alpha": 90.77, "beta": 103.76, "gamma": 93.97}, "sites": [["C", "2i", 0.0077, 0.4329, 0.2397], ["C", "2i", 0.0239, 0.3188, 0.8784], ["C", "2i", 0.0247, 0.7312, 0.7644], ["C", "2i", 0.106, 0.1636, 0.32], ["C", "2i", 0.1493, 0.6767, 0.38], ["C", "2i", 0.1851, 0.8047, 0.851], ["C", "2i", 0.2012, 0.2533, 0.4369], ["C", "2i", 0.209, 0.4165, 0.438], ["C", "2i", 0.2348, 0.5533, 0.9511], ["C", "2i", 0.263, 0.1149, 0.2557], ["C", "2i", 0.2784, 0.1801, 0.5457], ["C", "2i", 0.2698, 0.6802, 0.5131], ["C", "2i", 0.2883, 0.5094, 0.5428], ["C", "2i", 0.3624, 0.271, 0.6509], ["C", "2i", 0.3682, 0.4364, 0.6505], ["C", "2i", 0.4563, 0.7847, 0.0247], ["H", "2i", 0.0056, 0.7142, 0.3745], ["H", "2i", 0.0786, 0.2323, 0.8256], ["H", "2i", 0.081, 0.2988, 0.9749], ["H", "2i", 0.0968, 0.9997, 0.726], ["H", "2i", 0.1323, 0.6926, 0.1434], ["H", "2i", 0.2195, 0.7519, 0.3241], ["H", "2i", 0.1994, 0.7426, 0.5738], ["H", "2i", 0.2698, 0.0524, 0.5475], ["H", "2i", 0.4109, 0.7419, 0.5206], ["H", "2i", 0.4082, 0.8711, 0.0811], ["H", "2i", 0.4234, 0.2117, 0.7341], ["H", "2i", 0.4349, 0.5054, 0.7335], ["H", "2i", 0.4469, 0.1538, 0.023], ["H", "2i", 0.4713, 0.3067, 0.9203], ["O", "2i", 0.0113, 0.0228, 0.3469], ["O", "2i", 0.2389, 0.9481, 0.8545], ["O", "2i", 0.3061, 0.4811, 0.0418], ["N", "2i", 0.0895, 0.4814, 0.8562], ["N", "2i", 0.1339, 0.5074, 0.3371], ["N", "2i", 0.2921, 0.7082, 0.9357], ["F", "2i", 0.1849, 0.0373, 0.1481], ["F", "2i", 0.372, 0.2406, 0.2324], ["F", "2i", 0.3829, 0.018, 0.3246]], "relaxed_in": "r²SCAN+rVV10", "starting_structure": "a measured one from the Crystallography Open Database"}, "ground_state": {"method": "r²SCAN+rVV10", "program": "our DFT code", "energy_above_hull_meV_per_atom": 257, "magnetic_order": "none"}, "notes_on_the_results": {"notes": ["The remaining notes are on the crystal's structure and ground state.", "Its volume ends 6% smaller than in the measured structure from which it began. The calculation leaves out thermal and zero-point expansion."]}, "run_times": {"this_property": ["Our DFT code, r²SCAN+rVV10 single point with Bader charges (78 atoms, 72 k-points): 84 s on 16 vCPUs (Intel Xeon)."]}}